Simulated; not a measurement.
{"formula": "Bi4Cu4S9", "space_group": "Pnma", "property": "effective masses", "method": {"name": "r²SCAN without spin–orbit coupling or phonons, as the bare bands' conductivity masses, averaged over each edge's carriers at 300 K", "program": "The DFT code and BoltzTraP2 26.3.1", "known_error": "Without spin–orbit coupling, masses in compounds of Tl, Pb, Bi, Po or At can be far off, and in our tests on two lead chalcogenides were about four times the measured ones or more."}, "notes": ["A carrier's mass is the harmonic mean over directions.", "The distance to the next band is the least at one k-point, among the states within 0.1 eV of the edge.", "Spin–orbit coupling on its heavy atoms can change the masses markedly.", "Coordinates of k are in the reciprocal axes of the conventional cell.", "The remaining notes are on the crystal's structure and ground state.", "The ground state's band edges weren't searched for again with spin–orbit coupling, so its gap with that may be too wide. The ground state's two gaps alone don't show whether spin–orbit coupling has inverted the bands.", "r²SCAN puts Cu's and Ag's filled d levels too high, so such a compound's gap is typically 0.6 to 1.1 eV too narrow, and can close.", "With spin–orbit coupling a gap in r²SCAN is usually too narrow, unless the bands are inverted, so it needn't be nearer the real one than the gap without."], "caution": "Some of these results are doubtful; see the notes after them.", "values": {"electron_mass_mₑ": 0.73, "electron_masses_by_direction_mₑ": {"along b": 0.29, "along a": 3.3, "along c": 3.4}, "electron_density_of_states_mass_mₑ": 1.2, "effective_density_of_conduction_states_at_300_K_per_cm3": 3.2e+19, "conduction_bottom_at": "Γ", "distance_to_the_next_conduction_band_eV": 0.0, "hole_mass_mₑ": 0.88, "hole_masses_by_direction_mₑ": {"along b": 0.31, "along a": 5.5, "along c": 29}, "hole_density_of_states_mass_mₑ": 2.0, "effective_density_of_valence_states_at_300_K_per_cm3": 6.9e+19, "valence_top_at": "Γ", "distance_to_the_next_valence_band_eV": 0.0}, "structure": {"cell": {"a": 31.896, "b": 3.924, "c": 11.616}, "sites": [["Bi", "4c", 0.0275, 0.25, 0.1302], ["Bi", "4c", 0.2205, 0.25, 0.8524], ["Bi", "4c", 0.3918, 0.25, 0.2644], ["Bi", "4c", 0.4097, 0.25, 0.896], ["Cu", "4c", 0.0153, 0.25, 0.5816], ["Cu", "4c", 0.1362, 0.25, 0.1122], ["Cu", "4c", 0.1947, 0.25, 0.5657], ["Cu", "4c", 0.3053, 0.25, 0.6575], ["S", "4c", 0.0203, 0.25, 0.3691], ["S", "4c", 0.0303, 0.25, 0.8842], ["S", "4c", 0.0857, 0.25, 0.6089], ["S", "4c", 0.1435, 0.25, 0.9195], ["S", "4c", 0.154, 0.25, 0.4027], ["S", "4c", 0.1899, 0.25, 0.2473], ["S", "4c", 0.2628, 0.25, 0.5068], ["S", "4c", 0.3165, 0.25, 0.1733], ["S", "4c", 0.4023, 0.25, 0.6683]], "relaxed_in": "r²SCAN", "starting_structure": "a measured one from the Crystallography Open Database"}, "ground_state": {"method": "r²SCAN", "program": "dft", "energy_above_hull_meV_per_atom": 17, "magnetic_order": "none"}, "notes_on_the_results": {"notes": ["With spin–orbit coupling the valence top is at a point near k = (0, 0, 0.25), so the holes' masses may differ from these.", "The remaining notes are on the crystal's structure and ground state.", "Learned potentials relaxed some other structures of this formula and put them higher, and DFT didn't calculate them, so one may still be lower."]}, "run_times": {"this_property": ["r²SCAN single point with band energies, 8 runs (68 atoms, 20 k-points): from 57 s (bands at 16 k-points) to 5.3 min (bands at 250 k-points) on 16 vCPUs (AMD EPYC), summing to 32 min.", "BoltzTraP2, band interpolation and Boltzmann transport (68 atoms, 26 bands, 495 irreducible k-points): 7 s on 4 vCPUs (AMD EPYC).", "Together these used 8.4 vCPU-hours."]}}